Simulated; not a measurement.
{"formula": "CaAgGe2O6", "space_group": "C2/c", "property": "electronic permittivity and Born charges", "method": {"name": "HSE06 perturbation theory, with the ions held, on the structure from r²SCAN, in its magnetic order and averaged over that order's domains", "program": "dft", "known_error": "In our tests of HSE06 on 15 magnetic insulators, beside four in which it gave no value or didn't finish, the electronic permittivity was typically 6% from the measured one, and no crystal's mean error was much over 10%, except in two compounds of Eu, whose values were 20 and 51% too high, but no tested crystal had a moment on a 4d or 5d metal."}, "notes": ["The indices and the reflectance, at normal incidence, hold well below the gap and above the vibrations, and the polarisability is by Clausius and Mossotti's relation. A single permittivity is a mean over directions, and the single index and the reflectance follow from the mean electronic permittivity. The principal indices are listed lowest first, and the birefringence is their spread.", "Tensors have x along a and y in the plane of a and b, and a Born tensor is that of the atom at its site's listed position, with a row for each direction of the field. An element's sites are numbered in the structure's order.", "The structure's stability wasn't tested in HSE06.", "The remaining notes are on the crystal's structure and ground state.", "r²SCAN can choose the wrong magnetic order, or give one to a crystal that really has none."], "caution": "Some of these results are doubtful; see the notes after them.", "values": {"electronic_permittivity": 3.83, "refractive_index": 1.96, "principal_refractive_indices": [1.855, 1.868, 2.135], "birefringence": 0.28, "reflectance_below_the_gap": 0.105, "electronic_polarisability_Å3_per_formula_unit": 15.9, "electronic_permittivity_tensor": [[3.74, 0, 0.45], [0, 3.44, 0], [0.45, 0, 4.31]], "born_charges_e": [{"site": "Ag", "mean": 2.24, "tensor": [[2.24, 0, 0.6], [0, 1.8, 0], [0.55, 0, 2.7]]}, {"site": "Ca", "mean": 2.37, "tensor": [[1.84, 0, -0.13], [0, 2.53, 0], [-0.36, 0, 2.73]]}, {"site": "Ge", "mean": 3.63, "tensor": [[3.94, -0.85, 0.27], [0.56, 3.07, -0.21], [0.4, -0.93, 3.88]]}, {"site": "O1", "mean": -2.01, "tensor": [[-2.66, -0.23, -0.32], [-0.27, -1.64, -0.05], [-0.5, 0.11, -1.74]]}, {"site": "O2", "mean": -1.87, "tensor": [[-1.54, 0.71, -0.51], [0.39, -1.79, 0.22], [-0.4, 0.42, -2.28]]}, {"site": "O3", "mean": -2.05, "tensor": [[-1.77, -0.31, 0.32], [-0.33, -1.8, 0.73], [0.4, 0.51, -2.58]]}]}, "structure": {"cell": {"a": 10.498, "b": 9.696, "c": 5.679, "beta": 108.54}, "sites": [["Ag", "4e", 0, 0.2271, 0.25], ["Ca", "4e", 0, 0.6016, 0.25], ["Ge", "8f", 0.2013, 0.0835, 0.7215], ["O", "8f", 0.1249, 0.4154, 0.1628], ["O", "8f", 0.1257, 0.2413, 0.6181], ["O", "8f", 0.1372, 0.0279, 0.9611]], "relaxed_in": "r²SCAN", "starting_structure": "a calculated one from the Alexandria database"}, "ground_state": {"method": "r²SCAN", "program": "dft", "energy_above_hull_meV_per_atom": 67, "magnetic_order": "antiferromagnetic", "kind_of_order_is_decided_in_this_method": false}, "notes_on_the_results": {"notes": ["Where the gap without exact exchange is narrow or closed, as it is here, HSE06's electronic permittivity can be far off.", "The remaining notes are on the crystal's structure and ground state.", "The magnetic order is undecided, since the lowest states are too close to rank with confidence.", "The gap depends on the order: in r²SCAN and on the same k-points, another state, with a net moment of 1.0 μB per formula unit, has a gap that is 0.15 eV narrower.", "Without a U, the gap in r²SCAN of a compound with moments on an open d shell can be several times too narrow."]}, "run_times": {"this_property": ["HSE06 single point (40 atoms, 18 k-points, spin-polarised): 2.6 min on 16 vCPUs (Intel Xeon).", "HSE06 DFPT permittivity and Born charges with their ground state (40 atoms, 18 k-points, further k-points of its own for the field's response, spin-polarised): 36 min on 32 vCPUs (Intel Xeon).", "Together these used 20 vCPU-hours."]}}